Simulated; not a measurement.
{"formula": "Rb3Na2CeF9", "space_group": "P-3m1", "property": "refractive index and optical absorption", "method": {"name": "r²SCAN by independent particles, moved to HSE06's gap, without excitons, local fields, phonons or spin–orbit coupling", "program": "dft", "known_error": "In our tests on 54 crystals with direct gaps over 1.2 eV, it missed the refractive index measured below the gap by 3% on average, while Abbe numbers were about a quarter too high, and absorption near the edge was often only half the measured."}, "notes": ["The onsets share the error of HSE06's gap. In our three tests on gaps that end in an empty f level, HSE06 without spin–orbit coupling lay 0 to 1.1 eV above the measured optical gap.", "The remaining notes are on the crystal's structure and ground state.", "The gap of a halide in r²SCAN is typically 25 to 35% too narrow, by our tests."], "caution": "Some of these results are doubtful; see the notes after them.", "values": {"refractive_index_at_long_wavelengths": 1.46, "electronic_permittivity": 2.12, "refractive_index_at_589_nm": 1.47, "refractive_index_at_589_nm_by_polarisation": {"across c": 1.46, "along c": 1.48}, "birefringence_at_long_wavelengths": 0.019, "birefringence_at_589_nm": 0.022, "abbe_number": 50, "onset_of_direct_absorption_at_1_per_μm_eV": 3.98, "onset_above_band_gap_eV": 0.72, "onset_of_direct_absorption_at_10_per_μm_eV": 6.05, "direct_absorption_at_589_nm_per_μm": 0, "efficiency_of_an_ideal_solar_cell_0.5_μm_thick_by_direct_absorption_percent": 0.4}, "structure": {"cell": {"a": 6.206, "c": 8.036}, "sites": [["Rb", "1a", 0, 0, 0], ["Rb", "2d", "1/3", "2/3", 0.252], ["Na", "2d", "1/3", "2/3", 0.8417], ["Ce", "1b", 0, 0, 0.5], ["F", "3e", 0.5, 0, 0], ["F", "6i", 0.1609, 0.8391, 0.6609]], "relaxed_in": "r²SCAN", "starting_structure": "a calculated one from the Alexandria database"}, "ground_state": {"method": "r²SCAN", "program": "dft", "energy_above_hull_meV_per_atom": 57, "magnetic_order": "none"}, "notes_on_the_results": {"notes": ["Every transition is moved up by 1.94 eV, which makes the least direct gap 3.26 eV, as in HSE06. That is also its band gap.", "The transition across r²SCAN's least direct gap, at A, is forbidden or nearly so: its Kane energy 2|p|²/m is under 0.01 eV. No transition at that point up to 3.0 eV higher has a mean Kane energy of 1 eV.", "Direct absorption that is under 1 per μm, but can still matter in a thick piece, begins at the least direct gap of 3.26 eV.", "The polarisations' onsets lie close together: their spread, from where one reaches 1 per μm to where all do, is 0.04 eV.", "Up to 10 eV, the mean ε₂, smoothed by 0.1 eV, has peaks of 0.18 at 4.5 eV, 0.86 at 6.2 eV, 1.6 at 7.3 eV and 1.7 at 8.3 eV.", "The shift exceeds the gap that it corrects, so the strength of the absorption near the edge is uncertain. r²SCAN misplaces the f levels of Ce, so the transitions from or to them are unreliable.", "Spin–orbit coupling, which is left out, narrows the band gap by 0.08 eV, and may move the onsets by as much."]}, "run_times": {"this_property": ["HSE06 single point with band energies (15 atoms, 72 k-points, bands at 1 k-point): 61 s on 16 vCPUs (Intel Xeon).", "r²SCAN single point with independent-particle optics (15 atoms, 100 k-points, 126 bands, k·p interpolation between the k-points): 36 s on 4 vCPUs (Intel Xeon).", "r²SCAN single point with independent-particle optics (15 atoms, 100 k-points, 1 k-point for the optics, 33 empty bands): 21 s on 4 vCPUs (Intel Xeon).", "Together these used 20 vCPU-minutes."]}}